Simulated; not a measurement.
{"material": "amorphous Si₇₉B₂₁ oxide", "family": "silicate glasses and oxynitrides", "design": {"base": "Si", "second": "B", "second_percent": 21, "third": null, "third_percent": 0, "fourth": null, "fourth_percent": 0, "nitrogen": 0}, "nominal_atomic_percent": {"B": 7.25, "O": 65.46, "Si": 27.29}, "method": "One cell of this glass, which learned potentials quenched from the melt and DFT then relaxed. One cell's values scatter about the glass's. Springs kept the hot anions from pairing. So fast a quench leaves more disorder than a real glass has, and the composition may really crystallise or unmix. VASP then calculated the cells in r²SCAN+rVV10 at one k-point, without spin. A cell counts as relaxed if no force is over 0.15 eV/Å. A learned potential proposes how the ions follow a strain or a field, and directions in which it slides are pinned. That can leave one cell's modulus a fifth too high. The moduli are Voigt's averages, an upper bound. Neighbours are counted within 1.32 times the cation's usual distance to its three nearest anions, and their means are over the cations. The mean bond length averages each kind of bond's median. The formation energy is from the elements' crystals and molecules, whose runs had their own cutoff and k-meshes, with no correction. The electrons' responses are plain r²SCAN's. The spectrum is of independent electrons on a finer mesh, with the empty bands raised by HSE06's shift. Tauc's line is fitted where α is 30,000 to 200,000 per cm, and no gap is given where it ends well below the cells' lowest transitions. The index is at 633 nm, from ε∞ in a finite field, with that spectrum's dispersion.", "check_against_measurements": {"summary": "Against measurements on dense films and bulk glasses of oxides and oxynitrides, this method's mean error, and its root-mean-square error in a change, were: density 1% low and 5% (45 cases); Young's modulus 18% low and 21% (29 cases); index 1% high and 3% (34 cases); dielectric constant κ 3% low and 37% (76 cases); Tauc gap 13% low and 23% (31 cases, and 1 with no value). Over amorphous materials of all sorts, they were 1% high and 2% for 50 bond lengths, and 1% high and 13% for 53 coordination numbers. No formation energy or thermal conductivity was compared.", "properties": {"density": {"bar": "met", "least_change_taken_as_resolved": "12%"}, "Young's modulus": {"bar": "missed, with an error in a change of 21% (23% among films), against a bar of 11% and 64% for predicting no change", "least_change_taken_as_resolved": "26%"}, "refractive index": {"bar": "missed, with an error in a change of 4.1% among films, against a bar of 3.5% and 19% for predicting no change", "least_change_taken_as_resolved": "7%"}, "dielectric constant κ": {"bar": "missed, with an error in a change of 37% (45% among films), against a bar of 15% and 90% for predicting no change", "least_change_taken_as_resolved": "57%"}, "Tauc gap": {"bar": "missed, with an error in a change of 23%, against a bar of 9% and 39% for predicting no change", "least_change_taken_as_resolved": "26%"}, "mean bond length": {"bar": "missed, with an error in a change of 2.7% among films, against a bar of 2% and 22% for predicting no change", "least_change_taken_as_resolved": "4%"}, "mean coordination number": {"bar": "missed, with an error in a change of 13% (15% among films), against a bar of 10% and 69% for predicting no change", "least_change_taken_as_resolved": "17%"}}}, "caution": "Some of these results are doubtful; see the notes after them.", "atoms_in_the_cell": {"B": 6, "O": 63, "Si": 27}, "density_g_per_cm3": 2.134, "youngs_modulus_gpa": 53.313, "mean_coordination": 3.818, "mean_bond_length_angstrom": 1.585, "formation_energy_ev_per_atom": -2.897, "static_dielectric_constant": 3.565, "refractive_index": 1.453, "tauc_gap_ev": 8.367, "bulk_modulus_gpa": 27.074, "shear_modulus_gpa": 22.748, "electronic_dielectric_constant": 2.09, "hse06_gap_between_levels_at_gamma_ev": 7.347, "failures": [], "structure_from_the_learned_potential": {"cubic_cell_side_angstrom": 11.259, "positions_angstrom": {"B": [[0.94, 11.168, 0.334], [3.637, 2.548, 10.038], [3.601, 4.668, 5.85], [7.582, 10.328, 8.249], [10.857, 8.43, 3.457], [8.47, 8.399, 4.045]], "O": [[8.795, 2.64, 7.803], [9.801, 8.578, 4.317], [6.269, 9.49, 2.144], [0.479, 1.197, 0.238], [0.598, 4.547, 3.672], [0.752, 5.844, 7.383], [7.861, 9.073, 7.755], [6.639, 7.029, 8.921], [0.013, 6.047, 10.118], [0.113, 8.403, 8.462], [9.188, 4.858, 3.129], [10.81, 3.551, 10.867], [5.277, 8.716, 7.501], [2.155, 10.866, 11.021], [11.174, 3.493, 7.218], [4.063, 10.602, 9.101], [6.889, 6.947, 6.333], [4.769, 5.344, 6.024], [2.853, 4.277, 6.928], [5.443, 11.191, 4.099], [2.697, 10.589, 4.38], [0.193, 0.135, 4.283], [7.303, 4.171, 9.408], [10.168, 2.667, 4.339], [2.927, 1.62, 9.334], [6.876, 5.48, 1.95], [4.724, 3.181, 9.474], [4.881, 8.946, 4.491], [3.085, 6.167, 8.717], [7.092, 10.993, 0.157], [6.9, 5.123, 4.456], [10.135, 5.174, 5.501], [1.459, 10.789, 8.542], [10.69, 7.984, 2.174], [9.137, 1.431, 11.013], [2.404, 3.096, 2.494], [2.66, 8.57, 7.963], [1.417, 2.343, 4.874], [4.168, 10.827, 6.465], [0.951, 9.708, 6.248], [1.589, 4.152, 9.286], [1.727, 4.801, 0.568], [0.174, 10.247, 0.995], [6.782, 1.676, 9.833], [7.595, 9.405, 4.376], [7.038, 4.345, 6.872], [5.602, 5.973, 11.046], [4.421, 8.02, 10.033], [1.819, 7.879, 10.335], [8.021, 7.269, 3.432], [10.86, 1.608, 9.065], [3.14, 4.388, 4.602], [10.4, 8.334, 10.831], [8.433, 10.943, 9.13], [4.229, 4.763, 1.617], [6.192, 3.499, 0.405], [9.34, 5.216, 7.966], [0.831, 8.868, 3.806], [8.819, 9.497, 1.297], [6.822, 8.367, 11.14], [3.308, 2.765, 0.085], [10.668, 1.159, 6.45], [6.403, 10.962, 7.946]], "Si": [[11.228, 1.583, 4.976], [6.37, 5.456, 5.926], [3.049, 7.68, 9.276], [10.659, 5.013, 7.023], [0.711, 4.652, 10.57], [7.885, 0.642, 10.345], [2.93, 3.879, 1.186], [6.237, 3.155, 10.086], [0.258, 7.645, 9.911], [6.134, 9.722, 3.728], [4.936, 10.28, 7.775], [5.876, 7.357, 10.312], [1.894, 3.587, 3.941], [10.348, 2.175, 7.658], [2.071, 5.099, 8.06], [10.345, 9.044, 1.002], [10.619, 1.956, 10.627], [10.321, 4.295, 4.135], [8.123, 4.113, 8.027], [2.652, 0.043, 9.518], [7.254, 9.563, 0.87], [7.789, 5.686, 3.245], [5.719, 4.927, 0.997], [4.207, 10.417, 4.9], [6.694, 7.94, 7.587], [1.25, 9.369, 7.779], [1.168, 10.157, 4.712]]}}, "structure_relaxed_by_dft": {"cubic_cell_side_angstrom": 11.252, "positions_angstrom": {"B": [[0.934, 11.165, 0.341], [3.619, 2.564, 10.016], [3.611, 4.65, 5.847], [7.586, 10.33, 8.232], [10.857, 8.415, 3.451], [8.466, 8.385, 4.047]], "O": [[8.803, 2.636, 7.814], [9.803, 8.553, 4.317], [6.274, 9.504, 2.151], [0.461, 1.201, 0.262], [0.604, 4.538, 3.679], [0.762, 5.84, 7.384], [7.86, 9.072, 7.739], [6.635, 7.028, 8.916], [0.01, 6.048, 10.109], [0.108, 8.4, 8.442], [9.195, 4.863, 3.118], [10.795, 3.559, 10.864], [5.277, 8.719, 7.5], [2.145, 10.874, 11.006], [11.177, 3.49, 7.219], [4.06, 10.605, 9.102], [6.886, 6.947, 6.325], [4.777, 5.331, 6.016], [2.86, 4.271, 6.93], [5.451, 11.193, 4.113], [2.697, 10.593, 4.373], [0.178, 0.125, 4.263], [7.306, 4.165, 9.415], [10.156, 2.664, 4.338], [2.912, 1.632, 9.31], [6.871, 5.468, 1.948], [4.712, 3.201, 9.459], [4.88, 8.945, 4.495], [3.092, 6.164, 8.717], [7.087, 10.975, 0.136], [6.918, 5.111, 4.459], [10.125, 5.162, 5.505], [1.457, 10.786, 8.527], [10.686, 7.969, 2.165], [9.118, 1.445, 11.0], [2.396, 3.074, 2.488], [2.66, 8.569, 7.956], [1.41, 2.327, 4.873], [4.16, 10.827, 6.464], [0.962, 9.704, 6.231], [1.598, 4.151, 9.294], [1.717, 4.808, 0.58], [0.175, 10.235, 1.001], [6.756, 1.672, 9.824], [7.593, 9.394, 4.385], [7.047, 4.346, 6.876], [5.592, 5.962, 11.039], [4.421, 8.02, 10.029], [1.811, 7.881, 10.322], [8.004, 7.265, 3.425], [10.87, 1.605, 9.071], [3.146, 4.359, 4.6], [10.386, 8.338, 10.814], [8.437, 10.951, 9.113], [4.218, 4.754, 1.62], [6.174, 3.489, 0.404], [9.346, 5.212, 7.979], [0.841, 8.857, 3.795], [8.814, 9.488, 1.301], [6.814, 8.349, 11.15], [3.284, 2.775, 0.07], [10.663, 1.151, 6.449], [6.401, 10.963, 7.937]], "Si": [[11.212, 1.571, 4.97], [6.375, 5.45, 5.924], [3.048, 7.679, 9.271], [10.659, 5.012, 7.027], [0.707, 4.656, 10.57], [7.874, 0.649, 10.328], [2.917, 3.874, 1.186], [6.223, 3.156, 10.074], [0.248, 7.645, 9.895], [6.137, 9.723, 3.736], [4.932, 10.285, 7.774], [5.872, 7.347, 10.308], [1.897, 3.568, 3.94], [10.356, 2.167, 7.662], [2.081, 5.091, 8.061], [10.34, 9.035, 0.999], [10.609, 1.962, 10.63], [10.316, 4.291, 4.133], [8.127, 4.11, 8.033], [2.644, 0.055, 9.505], [7.252, 9.556, 0.871], [7.788, 5.679, 3.239], [5.709, 4.919, 1.001], [4.205, 10.42, 4.899], [6.694, 7.938, 7.579], [1.248, 9.367, 7.764], [1.169, 10.152, 4.695]]}}, "notes_on_the_results": {"known_limit": "Over the 6 cells of amorphous Si₇₉B₂₁ oxide, 3 of the 44 B atoms have only two neighbours. The learned potential's fast quench often leaves such atoms, so boron's coordination here, and the properties that depend on it, needn't be a real glass's."}, "run_times": ["melt and quench on the learned potential PET-MAD-S 1.6 (with VASP's single points, to correct its pressure), 6 runs (96 to 104 atoms): 4,156 to 9,091 s each on 4 vCPUs (AMD EPYC, Intel Xeon).", "r²SCAN+rVV10 relaxation in VASP, 6 runs (96 to 104 atoms): 273 to 1,172 s each on 16 vCPUs (AMD EPYC, Intel Xeon).", "r²SCAN response to a field in VASP, 4 runs (96 to 101 atoms): 721 to 2,018 s each on 16 vCPUs (AMD EPYC, Intel Xeon).", "r²SCAN response to a field in VASP (again, by damped steps, as the Born charges had missed their sum rule), 3 runs (96 to 101 atoms): 879 to 1,903 s each on 16 vCPUs (AMD EPYC, Intel Xeon).", "r²SCAN+rVV10 force constants in VASP, 4 runs (96 to 101 atoms): 388 to 584 s each on 16 vCPUs (AMD EPYC, Intel Xeon).", "r²SCAN+rVV10 elastic constants in VASP, 6 runs (96 to 104 atoms): 499 to 1,132 s each on 16 vCPUs (AMD EPYC, Intel Xeon).", "HSE06 levels in VASP, 4 runs (96 to 101 atoms): 123 to 170 s each on 16 vCPUs (AMD EPYC, Intel Xeon).", "r²SCAN optical spectrum in VASP, 4 runs (96 to 101 atoms): 398 to 609 s each on 16 vCPUs (AMD EPYC)."]}